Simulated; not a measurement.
{"formula": "Ru2TiSn", "space_group": "P4/mmm", "property": "plasma frequency and Fermi velocity", "method": {"name": "r²SCAN", "program": "The DFT code and BoltzTraP2 26.3.1", "known_error": "In our tests on 28 metals, its plasma frequencies missed the measured ones by 13% in the median and were mostly too high, most of all in the magnets Fe and FeSn, at 1.7 and 2.6 times the measured."}, "notes": ["BoltzTraP2 interpolated the bands from 5120 irreducible k-points. The sums over the Fermi surface are at 300 K, without spin–orbit coupling. The plasma frequency is Drude's, unscreened. All electrons are taken to have one mean free path λ, which isn't calculated. Correlations that make electrons heavier are left out."], "caution": "Some of these results are doubtful; see the notes after them.", "values": {"plasma_frequency_eV": 0.69, "rms_fermi_velocity_1e5_m_per_s": 3.57, "resistivity_times_mean_free_path_1e-16_ohm_m2": 435, "lowest_plasma_frequency_eV": 0.56, "highest_plasma_frequency_eV": 0.75, "resistivity_times_mean_free_path_along_best_axis_1e-16_ohm_m2": 417, "resistivity_times_mean_free_path_along_worst_axis_1e-16_ohm_m2": 475}, "structure": {"cell": {"a": 4.381, "c": 3.193}, "sites": [["Ru", "2e", 0, 0.5, 0.5], ["Ti", "1a", 0, 0, 0], ["Sn", "1c", 0.5, 0.5, 0]], "relaxed_in": "r²SCAN", "starting_structure": "a calculated one from the Open Quantum Materials Database"}, "ground_state": {"method": "r²SCAN", "program": "dft", "energy_above_hull_meV_per_atom": 88, "magnetic_order": "none"}, "notes_on_the_results": {"notes": ["The plasma frequency is 0.75 eV in the ab plane and 0.56 along c, with a root mean square of 0.69. On their own k-mesh, these sums have 0.022 states per eV and atom at the Fermi level.", "The resistivity times λ is 417 × 10⁻¹⁶ Ω m² in the ab plane and 475 along c, with a harmonic mean of 435.", "In this method it has few carriers, whose number rests on a slight overlap of the bands, so these figures are only rough.", "The remaining notes are on the crystal's structure and ground state.", "The crystal lies 88 meV per atom above another structure of this formula, one from the Materials Project in space group Fm-3m."]}, "run_times": {"this_property": ["r²SCAN single point with band energies, 7 runs (4 atoms, 700 k-points): from 6 s (bands at 125 k-points) to 13 s (bands at 756 k-points) on 4 vCPUs (AMD EPYC), summing to 71 s.", "r²SCAN single point with band energies, 4 runs (4 atoms, 700 k-points): from 8 s (bands at 1,707 k-points) to 9 s (bands at 1,706 k-points) on 16 vCPUs (AMD EPYC), summing to 35 s.", "BoltzTraP2, band interpolation and Boltzmann transport, 4 runs (4 atoms, 5 bands): from 5 s (315 irreducible k-points) to 37 s (1,914 irreducible k-points) on 4 vCPUs, summing to 55 s.", "BoltzTraP2, band interpolation and Boltzmann transport (4 atoms, 5 bands, 5,120 irreducible k-points): 2.1 min on 32 vCPUs (AMD EPYC).", "Together these used 85 vCPU-minutes."]}}